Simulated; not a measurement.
{"formula": "Na2V(SO4)F3", "space_group": "P-1", "property": "band gap", "method": {"name": "HSE06, without phonons or spin–orbit coupling", "program": "dft", "known_error": "In our tests on seven magnetic oxides of Ti or V, HSE06's gap was 0.9 to 2.2 eV wider than the measured one."}, "notes": ["The least direct gap is taken within one spin.", "Excitations within a partly filled d shell can absorb light far below this gap.", "Coordinates of k are in the reciprocal axes of the conventional cell.", "The remaining notes are on the crystal's structure and ground state.", "r²SCAN+U can choose the wrong magnetic order, or give one to a crystal that really has none."], "values": {"band_gap_eV": 3.49, "gap_type": "between opposite spins", "valence_top_at": "zone-boundary point k = (0.5, 0, −0.5)", "conduction_bottom_at": "zone-boundary point k = (0.5, 0.5, 0.5)", "least_direct_gap_eV": 3.6, "least_direct_gap_at": "zone-boundary point k = (0.5, 0.5, 0.5)", "sizes_of_the_largest_moments_within_atomic_spheres_μB": {"V": 1.52}}, "structure": {"cell": {"a": 6.336, "b": 6.408, "c": 7.411, "alpha": 66, "beta": 89.4, "gamma": 85.65}, "sites": [["Na", "2i", 0.2945, 0.3191, 0.2004], ["Na", "2i", 0.4647, 0.2244, 0.7139], ["V", "1a", 0, 0, 0], ["V", "1g", 0, 0.5, 0.5], ["S", "2i", 0.228, 0.7084, 0.7735], ["O", "2i", 0.0472, 0.7068, 0.6466], ["O", "2i", 0.1276, 0.7335, 0.9508], ["O", "2i", 0.3593, 0.8965, 0.6683], ["O", "2i", 0.355, 0.4885, 0.8491], ["F", "2i", 0.0781, 0.2263, 0.7333], ["F", "2i", 0.2651, 0.0218, 0.1066], ["F", "2i", 0.2871, 0.4956, 0.4231]], "relaxed_in": "r²SCAN+U (U = 1 eV on V)", "starting_structure": "a calculated one from the Materials Cloud three-dimensional crystals database, as copied in the data set Massive Atomic Diversity"}, "ground_state": {"method": "r²SCAN+U", "program": "dft", "energy_above_hull_meV_per_atom": 0, "band_gap_eV": 1.72, "magnetic_order": "ferrimagnetic"}, "notes_on_the_results": {"notes": ["The valence top is in the spin of the positive moments, and the conduction bottom in the other.", "The remaining notes are on the crystal's structure and ground state.", "Its opposed V moments are equal, as in an antiferromagnet, and it counts as ferrimagnetic only because no symmetry relates their sites."]}, "run_times": {"this_property": ["HSE06 single point with band energies (22 atoms, 32 k-points, bands at 6 k-points, spin-polarised): 1.8 min on 16 vCPUs (AMD EPYC)."]}}